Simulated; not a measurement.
{"formula": "BaSrCa2S4", "space_group": "Imma", "property": "band gap under pressure", "method": {"name": "r²SCAN+rVV10, from cells of slightly less and more volume with the shape and atoms relaxed, at 0 K", "program": "dft", "known_error": "In our tests of r²SCAN on nine mostly stiff crystals without moments, the gap's dE/d ln V was on average 1.0 eV from the measured one and its dE/dP 7 meV per GPa, though a soft crystal's error per GPa can be many times that."}, "notes": ["The remaining notes are on the crystal's structure and ground state.", "The gap in r²SCAN+rVV10 is typically 20 to 30% too narrow, by our tests."], "values": {"gap_slope_with_pressure_meV_per_GPa": -41.9, "gap_slope_with_log_volume_eV": 2.33, "least_direct_gap_slope_with_log_volume_eV": 2.33, "hydrostatic_bulk_modulus_GPa": 55.7}, "structure": {"cell": {"a": 8.392, "b": 8.426, "c": 11.894}, "sites": [["Ba", "4c", 0.25, 0.25, 0.25], ["Sr", "4a", 0, 0, 0], ["Ca", "4b", 0, 0, 0.5], ["Ca", "4d", 0.25, 0.25, 0.75], ["S", "8h", 0, 0.019, 0.7455], ["S", "8i", 0.2414, 0.25, 0.5092]], "relaxed_in": "r²SCAN+rVV10", "starting_structure": "a calculated one from the Alexandria database"}, "ground_state": {"method": "r²SCAN+rVV10", "program": "dft", "energy_above_hull_meV_per_atom": 42, "band_gap_eV": 2.5, "magnetic_order": "none"}, "notes_on_the_results": {"notes": ["With 2% less and more volume (steps of 0.02 in ln V), and the shape and atoms relaxed, the pressure changes by +1.16 and −1.07 GPa, which is a bulk modulus of 55.7 GPa. Each 1% of volume changes a by 0.34%, b by 0.32% and c by 0.34%.", "The r²SCAN+rVV10 gap changes by −48 meV when squeezed and by +45 meV when stretched, so dE/d ln V is 2.33 eV and dE/dP is −41.9 meV per GPa.", "The gap stays direct, so the least direct gap has nearly the same slope."]}, "run_times": {"this_property": ["r²SCAN+rVV10 relaxation in a fixed cell, 6 runs (16 atoms, 5×5×5 k-mesh): from 8 s (1 step) to 25 s (3 steps) on 16 vCPUs (Intel Xeon), summing to 92 s.", "r²SCAN+rVV10 single point with band energies, 3 runs (16 atoms, 3×3×3 k-mesh, bands at 24 k-points): 6 to 20 s each on 16 vCPUs, summing to 38 s.", "Together these used 35 vCPU-minutes."]}}